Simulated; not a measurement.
{"property": "core-level binding energies and their shifts (XPS)", "surface": "hydroxylated α-Al₂O₃(0001), with 15.3 bridging OH per nm²", "series": ["Core levels after adsorption of the compounds MCp3 on hydroxylated α-Al₂O₃(0001), with 15.3 bridging OH per nm², changing the central atom M", "Core levels after adsorption of LaCp3 on the metals, nitrides and oxides that meet in selective deposition, changing the surface"], "slab": "The slab was cut from the bulk crystal, with 4 Al–O₃–Al layers, of which the lowest is held. Each outer Al was replaced by three H. Its back is bare and relaxed. Here its cell has 49 Al, 84 O, 36 H, La and 15 C in all, on 1.37 nm², which makes 0.73 of the added species per nm².", "definition": "A binding energy is the energy that takes one electron out of that atom's core shell, with the other electrons relaxed and the nuclei held, as in the main line of an X-ray photoelectron spectrum (XPS). It counts from the clean face's vacuum level, with the substrate's own lines held where they are on the clean face, as spectra are aligned in practice. A measured spectrum counts from the sample's Fermi level, and so lies several eV lower, so it's the distances between the lines here, the substrate's included, that compare with one. A shift is this line less the other, so that a positive one is a higher binding energy. Its initial-state part is the change in the depth of the shell's Kohn–Sham level without a hole, and its final-state part is the rest, which is negative where the hole is better screened. Satellites, multiplets and vibrations are left out.", "method": "Plane-wave PAW DFT in VASP 6.6.1, in r²SCAN, HSE06 and PBEsol, all on that one structure, with a cutoff of 450 eV, real-space projectors, Gaussian smearing of 0.05 eV, the Γ point, and the Coulomb kernel cut off across the vacuum. The PAW files are Al_GW, O, H, La and C. Each energy is the difference of two self-consistent total energies, with and without the hole (ΔSCF). The hole is spherical and has no spin, and the rest of the core is frozen. The runs have no spin. The electron leaves the slab. Our own classical correction turns the thin slab, with a hole in every cell, into a thick solid with one hole. It treats the hole as a charge in a layered dielectric (after Komsa and Pasquarello, Phys. Rev. Lett. 110, 095505, 2013), whose permittivity is the slab's own answer to a field in r²SCAN. With a hole the bands' fillings are held, with few or no empty bands, so VASP's warnings of too few bands and of their order are expected. The energy is minimised until a step gains under 3 meV, or for at most 16 steps (twice, if those still gain over 30), in PBEsol from the ground state's orbitals, and then in each other functional from the last one's. That aims at the state which grows out of the ground state, though where the hole pulls an empty level down, electrons can drift into it. Charges are Bader's, from critic2, and count the hole's own. They're only a rough guide to a shift, since a hole makes its atom's basin swell, and the border between two atoms of one element moves easily. So a species' gain of Bader electrons overstates what the hole draws from the slab, most of all where its atom is bonded to the surface. A bond here is a distance within about 0.4 Å of the sum of two covalent radii.", "scale": "The calculation gives only differences, so each functional is made to match one measured line of each element, which no shift depends on: C 1s at 290.84 eV in CH4 gas (as given by Wang and Chong, 2025); O 1s at 539.9 eV in H2O gas (as given by Ozaki et al., 2016); Al 2p3/2 at 72.7 eV from the Fermi level in aluminium (as given by Preobrajenski et al., 2021), with HSE06 made to match r²SCAN on AlCl3 gas instead. ", "known_errors": "Our lab check was on OH, water and small molecules on oxides, half of them on TiO₂. r²SCAN missed 14 measured shifts between two lines of one element in one sample by 0.30 eV on average, or 11% of their mean size (HSE06 by 0.31 eV and PBEsol by 0.29 eV), and by 1.1 at most, and had the right sign in 14 of the 14 of 0.2 eV or more. It missed 4 distances between lines of unlike elements by 0.34 eV on average, or 0.16% (HSE06 by 0.26 eV and PBEsol by 0.53 eV), and by 0.5 at most. That met our own marks. It had no case like this one, with such a species on this sort of substrate, so these values' errors may be larger. The scale of Al is set in a metallic crystal, and carries over to other materials less well. On such scales r²SCAN's binding energies of gases were off from measurements by -0.1 to +0.1 eV for Sn, -1.2 to -0.3 eV for Ti, -1.1 to -0.3 eV for Cr, +0.3 to +0.4 eV for Fe and +0.2 to +0.9 eV for Co (at most 0.3%), and no other element was tested. A distance between such a line and another element's has that error too, and shifts between like compounds should be surer. On the molecules by which we chose the PAW files, r²SCAN's shifts differed on average from those of all-electron PySCF, whose whole core relaxes, by 0.05 eV for C (1%; 10 molecules; 0.03 eV in the final-state part alone), 0.03 eV for O (2%; 8 molecules; 0.05 eV in the final-state part alone) and 0.15 eV for Al (6%; 6 molecules; 0.09 eV in the final-state part alone). In tests on a few insulators and semiconductors, a line moved by 0.03 eV on average and 0.16 at most with the holes twice as far apart, at the same coverage (21 holes, in PBEsol); by 0.03 eV on average and 0.10 at most with a thicker slab (9 holes, in PBEsol); by 0.01 eV on average and 0.08 at most with a finer k-mesh (15 holes, in PBEsol); by 0.03 eV on average and 0.13 at most with a cutoff of 600 eV and exact projectors (9 holes, in r²SCAN). Between our thin slabs of one compound, the distance of the substrate's own lines from each other varies by up to about 0.4 eV (0.7 in SrTiO₃). No shift of a surface species from a free molecule was checked against measurements, and such a one also has the error of the face's vacuum level. The lines are for this coverage, and include the field of the species in the other cells. In three PBEsol tests outside metals, a quarter of the coverage moved a line by 0.14 to 0.37 eV, or 14 to 27% of the species' change to the vacuum level. A line also depends on its structure: bonds 0.02 Å shorter moved one molecule's Hf 4f by 0.22 eV.", "doubts_on_the_structure": ["It counts as whole, but has 4 La–C bonds stretched by over 18%, and so has gone part of the way to a reaction."], "not_calculated": "La's line, which charge transfer splits in two.", "substrate": {"about": "Its own lines are of a hole on one atom near the clean slab's middle, which is only 4 Å under its outermost atoms, moved by their initial-state shifts to the mean of that element's atoms there.", "binding_energy_eV": {"Al 2p3/2": {"r²SCAN": 77.52, "HSE06": 77.42, "PBEsol": 77.28}, "O 1s": {"r²SCAN": 534.24, "HSE06": 534.16, "PBEsol": 534.34}}, "standard_deviation_of_those_atoms'_levels_in_r²SCAN_eV": {"Al": 0.13, "O": 0.04}, "electronic_permittivity_in_the_slab's_middle_in_r²SCAN": 3.1, "change_of_the_vacuum_level_from_the_clean_face's_in_r²SCAN_eV": 1.51}, "lines": [{"line": "C 1s", "atom": "C1", "which_is": "C in LaCp3, bonded to H, 2 C and La", "atoms_like_it_with_itself": 11, "bond_lengths_ang": {"H": [1.08], "C": [1.41, 1.41], "La": [2.9]}, "height_over_the_clean_face's_outermost_heavy_atom_ang": 4.4, "binding_energy_eV": {"r²SCAN": 287.64, "HSE06": 287.68, "PBEsol": 287.77}, "shifts": [{"from": "free LaCp3's C bonded to H, 2 C and La", "eV": {"r²SCAN": -1.99, "HSE06": -2.0, "PBEsol": -1.97}, "initial-state_part_in_r²SCAN_eV": -1.27, "final-state_part_in_r²SCAN_eV": -0.72}], "in_r²SCAN": {"bader_charge_without_and_with_the_hole_e": [-0.14, -1.26], "species'_gain_of_bader_electrons_with_the_hole": 0.1, "range_of_the_like_atoms'_initial-state_shifts_from_this_one_eV": [-0.42, 0.2], "correction_for_the_hole's_images_already_included_eV": 2.67}}, {"line": "C 1s", "atom": "C2", "which_is": "C in LaCp3, bonded to H and 2 C", "atoms_like_it_with_itself": 4, "bond_lengths_ang": {"H": [1.08], "C": [1.4, 1.42]}, "height_over_the_clean_face's_outermost_heavy_atom_ang": 3.1, "binding_energy_eV": {"r²SCAN": 287.08, "HSE06": 287.08, "PBEsol": 287.22}, "shifts": [{"from": "free LaCp3's C bonded to H, 2 C and La", "eV": {"r²SCAN": -2.54, "HSE06": -2.58, "PBEsol": -2.51}, "initial-state_part_in_r²SCAN_eV": -1.73, "final-state_part_in_r²SCAN_eV": -0.81}], "in_r²SCAN": {"bader_charge_without_and_with_the_hole_e": [-0.07, -1.25], "species'_gain_of_bader_electrons_with_the_hole": 0.11, "range_of_the_like_atoms'_initial-state_shifts_from_this_one_eV": [-0.06, 0.06], "correction_for_the_hole's_images_already_included_eV": 2.58}}, {"line": "O 1s", "atom": "O3", "which_is": "surface O bonded to H and 2 Al, and to La of the species", "atoms_like_it_with_itself": 3, "bond_lengths_ang": {"H": [0.98], "Al": [1.86, 1.99], "species La": [2.68]}, "hydrogen_bonds": ["donated to O, 2.10 Å from the H", "donated to O, 2.02 Å from the H"], "height_over_the_clean_face's_outermost_heavy_atom_ang": 0.1, "binding_energy_eV": {"r²SCAN": 535.67, "HSE06": 535.61, "PBEsol": 535.65}, "shifts": [{"from": "the substrate's own line", "eV": {"r²SCAN": 1.43, "HSE06": 1.46, "PBEsol": 1.31}, "initial-state_part_in_r²SCAN_eV": 1.03, "final-state_part_in_r²SCAN_eV": 0.4}], "in_r²SCAN": {"bader_charge_without_and_with_the_hole_e": [-1.52, -0.95], "range_of_the_like_atoms'_initial-state_shifts_from_this_one_eV": [-0.2, 0.11], "correction_for_the_hole's_images_already_included_eV": 2.36}}], "agreement_of_the_functionals": {"shifts_whose_sign_they_agree_on": 3, "shifts_whose_sign_they_disagree_on": 0, "their_mean_span": "0.08 eV, or 4% of the shifts' mean size"}, "clean_face's_top_atoms'_binding_energies_in_r²SCAN_eV": ["O bonded to H and 2 Al, 0.0 Å deep: 535.89", "O bonded to 4 Al, 2.2 Å deep: 534.48"], "structure": {"about": "In Å, with z along the outward normal. The atoms with lines are numbered, and the rest of the species and the slab's nearest atoms follow.", "cell_ang": [[12.576, 0.0, 0.0], [-6.288, 10.891, 0.0], [0.0, 0.0, 23.0]], "atoms": ["C1 0.00 0.00 0.00", "C2 -2.85 4.79 -1.32", "O3 0.95 1.36 -4.34", "La -0.40 1.95 -2.10", "C 0.04 -0.77 -1.18", "C -1.27 -0.82 -1.71", "C -2.10 -0.05 -0.88", "C -1.31 0.47 0.18", "H 0.91 -1.31 -1.53", "H -1.62 -1.41 -2.54", "H -3.17 0.09 -1.00", "H -1.67 1.07 1.00", "H 0.83 0.19 0.66", "C -2.79 3.39 -1.08", "C -4.11 2.87 -1.24", "C -4.95 3.93 -1.59", "C -4.17 5.12 -1.64", "H -2.04 5.50 -1.21", "H -2.06 2.93 -0.42", "H -4.42 1.86 -1.01", "H -6.03 3.88 -1.70", "H -4.54 6.11 -1.87", "C 0.38 4.13 -0.40", "C 0.86 2.99 0.27", "C 1.92 2.45 -0.49", "C 2.10 3.26 -1.62", "C 1.14 4.31 -1.57", "H -0.41 4.77 -0.05", "H 0.49 2.60 1.21", "H 2.52 1.59 -0.23", "H 2.88 3.11 -2.36", "H 0.98 5.10 -2.29", "H 1.72 1.96 -4.37", "H 2.12 4.17 -3.60", "Al 1.35 -0.18 -5.31", "H -1.81 -1.42 -4.44", "Al -0.44 1.91 -5.66", "H 0.42 -1.52 -3.56", "H -4.95 4.72 -3.54", "H -5.97 2.75 -3.53", "O -2.67 -1.86 -4.41", "H -3.73 2.85 -3.48", "H -2.46 5.56 -3.51", "H -1.20 0.10 -4.29", "H 4.19 1.50 -3.58", "O 1.98 3.97 -4.52", "O 0.05 6.01 -4.41", "O -1.56 1.00 -4.34", "O 0.14 -1.26 -4.44", "O -0.68 3.36 -4.37", "H 0.79 6.63 -4.38", "O 3.80 1.78 -4.41", "O -0.04 0.28 -6.53", "H -3.86 -0.06 -3.54", "O 2.46 0.75 -6.54", "H -0.51 -3.69 -3.54"]}, "run_times": ["the ground state of a slab in VASP, in PBEsol and then r²SCAN and then HSE06, with its answer to a field (185 atoms): 4,033 s on 16 vCPUs (AMD EPYC).", "a core hole of a slab in VASP, in PBEsol and then r²SCAN and then HSE06, 3 runs (185 atoms): 1,365 to 1,724 s each on 16 vCPUs (AMD EPYC, Intel Xeon)."]}